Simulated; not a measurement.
{"formula": "Na2W2O7", "space_group": "Cmce", "property": "the electronic and static permittivities, Born charges and optical vibrations at Γ", "method": {"name": "the dielectric response, starting from the crystal as relaxed in revPBE+D3", "program": "our DFT code", "run_in": "revPBE+D3", "as_run": ["Our DFT code calculated the response to a field and the vibrations at Γ by perturbation theory in revPBE+D3, for the relaxed crystal."], "by_quantity": ["birefringence: revPBE+D3, of the electrons alone, at long wavelengths; in size", "refractive index: revPBE+D3, of the electrons alone, at long wavelengths"], "in_general": "Perturbation theory gives the electronic permittivity and, except in most magnets, the Born charges. Where it can't take the ground state's functional, another stands in. Harmonic vibrations give the ions' part. Against measurements, r²SCAN's electronic permittivity was typically 5% off (HSE06's 2%), at worst 31% high or 66% low, and the top frequency 3%. Across 120 crystals, r²SCAN's static permittivity was typically 4% off below 20, and 21% above. Our DFT code gives the electrons' response and force constants. A repeat uses VASP. Our own scripts take slopes where runs give only forces or Berry phases, impose symmetry and sum rules, find the modes, and apply Gonze and Lee's formulas."}, "notes": ["Our DFT code calculated the response to a field and the vibrations at Γ by perturbation theory in revPBE+D3, for the relaxed crystal."], "caution": "Some of these results are doubtful; see the notes after them.", "structure": {"cell": {"a": 7.267, "b": 12.047, "c": 14.789}, "sites": [["Na", "8d", 0.25, 0, 0], ["Na", "8f", 0, 0.1696, 0.3413], ["W", "8e", 0.25, 0.4133, 0.25], ["W", "8f", 0, 0.2476, 0.5847], ["O", "8f", 0, 0.1238, 0.0279], ["O", "8f", 0, 0.1237, 0.782], ["O", "8f", 0, 0.1404, 0.5018], ["O", "16g", 0.2027, 0.0052, 0.339], ["O", "16g", 0.2026, 0.2342, 0.6557]], "relaxed_in": "revPBE+D3", "starting_structure": "a measured one from the Crystallography Open Database"}, "values": {"electronic_permittivity": 3.19, "static_permittivity": 9.2, "refractive_index": 1.787, "birefringence": 0.227, "lowest_optical_vibration_at_Γ_in_cm⁻¹": 31, "highest_vibration_at_Γ_without_the_longitudinal_shift_in_cm⁻¹": 955, "highest_vibration_at_Γ_with_the_longitudinal_shift_in_cm⁻¹": 955}, "notes_on_the_results": {"notes": ["Electronic permittivity ε∞, with the ions held: 3.65 along a, 2.84 along b and 3.10 along c, with a mean of 3.19. Well below the gap and above the vibrations, the mean gives a refractive index of 1.787, and the birefringence is 0.227.", "Born charges in e, as means over directions, with their range over an element's sites: Na +1.27 to +1.29, W +3.44 to +5.61, O −2.62 to −1.36.", "Static permittivity, with the ions free and the cell held: 13.7 along a, 6.06 along b and 7.97 along c, with a mean of 9.25. Of the 6.05 that the ions add to the mean, 1.07 comes from the vibration at 146 cm⁻¹ (kinetic energy 72% O and 19% W), 0.80 from that at 571 cm⁻¹ (97% O) and 0.52 from that at 251 cm⁻¹ (91% O). The lowest vibration that adds 0.1 or more is at 73 cm⁻¹ (67% W and 25% O), and adds 0.26. The polar vibrations' mean frequency, weighted by what each adds and taken over inverse squares, is 166 cm⁻¹.", "Optical vibrations at Γ, without the longitudinal shift, run from 31 to 955 cm⁻¹, and number 129. The lowest one's kinetic energy is 75% W and 20% O, and the highest one's 97% O. With the field that a long polar wave brings, the highest frequency in any direction is 955 cm⁻¹."], "on_the_method": {"caveats": ["D3's coefficients change steeply with this crystal's size, which may have given it a false cell, energy, modulus or magnetic order."]}}, "run_times": {"this_calculation": ["Our DFT code, revPBE+D3 DFPT Γ-point phonons, permittivity and Born charges with their ground state (44 atoms, 16 k-points): 23 min on 16 vCPUs (AMD EPYC)."]}}